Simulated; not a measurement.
{"formula": "V2S", "space_group": "P4/nmm", "property": "magnetic moments under pressure", "method": {"name": "r²SCAN+rVV10, from cells of slightly less and more volume with the shape and atoms relaxed, at 0 K", "program": "dft", "known_error": "In our tests of r²SCAN on three strongly magnetic metals, the net moment's fall with pressure was within 12% of the measured one in two of them, but three times too small in YFe₂, and in 29 crystals whose d ln m/d ln V was 1 or more, another meta-GGA found no magnetic order in half, and typically differed by a factor of two in the rest."}, "notes": ["Its molecules, chains or layers are only weakly bound to one another, so the modulus, and any slope per GPa, is rough."], "caution": "The crystal's structure or ground state is in some doubt; see the notes after the results.", "values": {"log_moment_slope_with_log_volume": 5.15, "hydrostatic_bulk_modulus_GPa": 58.2}, "structure": {"origin_choice": 2, "cell": {"a": 3.075, "c": 9.046}, "sites": [["V", "2c", 0.25, 0.25, 0.0757], ["V", "2c", 0.25, 0.25, 0.7546], ["S", "2c", 0.25, 0.25, 0.351]], "relaxed_in": "r²SCAN+rVV10", "starting_structure": "a guess, made by putting other elements into a structure that a learned potential had relaxed, and scaling its cell"}, "ground_state": {"method": "r²SCAN+rVV10", "program": "dft", "energy_above_hull_meV_per_atom": 151, "magnetic_order": "antiferromagnetic", "kind_of_order_is_decided_in_this_method": false}, "notes_on_the_results": {"notes": ["With 2% less and more volume (steps of 0.02 in ln V), and the shape and atoms relaxed, in the same magnetic order, the pressure changes by +1.29 and −1.04 GPa, which is a bulk modulus of 58.2 GPa. Each 1% of volume changes a by 0.10% and c by 0.80%.", "The integral of the spin density's size, which is 0.39 μB per atom, changes by −11.86% when squeezed and by +8.74% when stretched, so d ln m/d ln V is 5.15.", "The remaining notes are on the crystal's structure and ground state.", "The magnetic order is undecided, since the lowest states are too close to rank with confidence. DFT often gives a metal weak moments that the real one lacks, so this one's may not be real."]}, "run_times": {"this_property": ["r²SCAN+rVV10 relaxation in a fixed cell, 5 runs (12 atoms, 512 k-points, spin-polarised): from 54 s (2 steps) to 2.2 min (4 steps) on 16 vCPUs, summing to 6.8 min."]}}